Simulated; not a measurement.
{"formula": "Sr2InAs2", "space_group": "Cmc2_1", "property": "Bader charges", "method": {"name": "r²SCAN+rVV10, with Bader's analysis of the density", "program": "our DFT code", "known_error": "In our tests on over 100 crystals, our DFT code's and VASP's mean charges of an element differed by 0.01 e in the median, and by about 0.3 e at most, in perchlorates, where our DFT code's match a calculation with all the electrons."}, "notes": ["Sites are numbered by element in the order of the structure's list, and are given only where an element's atoms differ by 0.05 e or more.", "A Bader charge is not an oxidation state: in a salt it's usually smaller, and in an alloy it also counts how the atoms share the space.", "Our own script averages the atoms' charges, and gives any maximum of the density on a bond between two like atoms of a non-metal or metalloid to those atoms.", "Electrons between the atoms, as in an electride, count as an atom's unless the density has a maximum there."], "structure": {"cell": {"a": 4.314, "b": 16.565, "c": 8.499}, "sites": [["Sr", "4a", 0, 0.0406, 0], ["Sr", "4a", 0, 0.1927, 0.3758], ["In", "4a", 0, 0.4009, 0.1614], ["As", "4a", 0, 0.1852, 0.7606], ["As", "4a", 0, 0.4488, 0.7849]], "relaxed_in": "r²SCAN+rVV10", "starting_structure": "a calculated one from the Alexandria database"}, "values": {"mean_charges_e": {"Sr": 1.42, "In": 0.21, "As": -1.52}, "charges_of_unlike_sites_e": {"As1": -1.47, "As2": -1.57}, "mean_basin_volumes_Å3": {"Sr": 21.5, "In": 26.7, "As": 41.1}}, "ground_state": {"method": "r²SCAN+rVV10", "program": "our DFT code", "energy_above_hull_meV_per_atom": 127, "magnetic_order": "none"}, "run_times": {"this_property": ["Our DFT code, r²SCAN+rVV10 single point with Bader charges (10 atoms, 270 k-points): 20 s on 16 vCPUs (AMD EPYC)."]}}